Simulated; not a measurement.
{"formula": "Cu2NiTi3S8", "space_group": "R-3m", "property": "altermagnetism and spin splitting", "method": {"name": "r²SCAN", "program": "dft", "known_error": "Its classing of a given order agreed with a second analysis for all 137 antiferromagnets in our tests, so it is as sure as the calculated order and structure."}, "notes": ["The remaining notes are on the crystal's structure and ground state.", "r²SCAN can give a metal moments that are too large, or that the real one lacks, and can choose the wrong order."], "caution": "The crystal's structure or ground state is in some doubt; see the notes after the results.", "structure": {"cell": {"a": 7.004, "c": 17.335}, "sites": [["Cu", "6c", 0, 0, 0.3774], ["Ni", "3a", 0, 0, 0], ["Ti", "9d", 0.5, 0, 0.5], ["S", "6c", 0, 0, 0.2466], ["S", "18h", 0.1576, 0.8424, 0.085]], "relaxed_in": "r²SCAN", "starting_structure": "a calculated one from the Materials Project"}, "values": {"is_altermagnet": false, "largest_spin_moment_within_a_sphere_μB": 1.28}, "ground_state": {"method": "r²SCAN", "program": "dft", "energy_above_hull_meV_per_atom": 0, "magnetic_order": "antiferromagnetic"}, "notes_on_the_results": {"notes": ["In the calculated order, spins are parallel out to 7.00 Å, and opposed in all of the Ni–Ni pairs at 7.05 Å and in all at 9.94 Å. The real crystal's pattern can be another.", "It isn't an altermagnet, since a translation takes one spin's atoms to the other's, which makes the two spins' bands the same at every k-point. None of the orders that were searched is one.", "The remaining notes are on the crystal's structure and ground state.", "The ground state's bands, in r²SCAN, touch or overlap only slightly, and that functional can close a real gap."]}}